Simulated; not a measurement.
{"formula": "PtCu2", "space_group": "I4_1/amd", "property": "electric field gradients and quadrupole couplings", "method": {"name": "r²SCAN", "program": "dft", "known_error": "These runs use's own PAW data, which differ from the ground state's."}, "notes": ["The gradients are for atoms at rest. Vzz is the tensor's principal value of largest size. A coupling is the size of eQVzz/h, for the isotope's tabulated quadrupole moment Q (Stone, IAEA, INDC(NDS)-0833, 2021). A site's number counts its element's sites in the structure's order.", "Spin–orbit coupling is left out, which can move the gradients at and beside Pt. In our tests it moved some heavy elements' by next to nothing, and Bi's in Bi₂Se₃ by over half.", "We haven't compared a gradient at Pt with measurement, so the known error doesn't cover it."], "caution": "Some of these results are doubtful; see the notes after them.", "structure": {"origin_choice": 2, "cell": {"a": 3.703, "c": 22.484}, "sites": [["Pt", "8e", 0, 0.25, 0.2944], ["Cu", "8e", 0, 0.25, 0.1246], ["Cu", "8e", 0, 0.25, 0.793]], "relaxed_in": "r²SCAN", "starting_structure": "a calculated one from the Alexandria database"}, "values": {"sites": {"Pt": {"Vzz_1e21_V_per_m2": 4.49, "asymmetry": 0.35, "Vzz_axis": "at right angles to c"}, "Cu1": {"Vzz_1e21_V_per_m2": 2.47, "asymmetry": 0.13, "isotope": "63Cu", "quadrupole_coupling_size_MHz": 13.1, "highest_NQR_line_MHz": 6.58}, "Cu2": {"Vzz_1e21_V_per_m2": 2.0, "asymmetry": 0.41, "isotope": "63Cu", "quadrupole_coupling_size_MHz": 10.7, "highest_NQR_line_MHz": 5.47}}}, "ground_state": {"method": "r²SCAN", "program": "dft", "energy_above_hull_meV_per_atom": 8, "magnetic_order": "none"}, "notes_on_the_results": {"notes": ["By Löwdin's projections in the DFT code, Pt's d orbitals hold 9.23 electrons, and dxy + dx²−y² − (dxz + dyz)/2 − dz² is −0.05, with z along the axis of Vzz. These counts move charge from anions to cations, so they compare only between sites with like neighbours, and to about 0.03 electron. A positive imbalance makes Vzz more positive, but uneven p orbitals, which aren't counted, often outweigh it.", "The gradient at Pt is what is left of large parts that cancel.", "At Cu1 and Cu2, a coarser mesh of k-points may change the gradient by up to a quarter, or by 0.04 × 10²¹ V/m² where it is small."]}, "run_times": {"this_property": ["r²SCAN single point with electric field gradients (12 atoms, 1,152 k-points): 30 s on 4 vCPUs (Intel Xeon).", "r²SCAN single point with electric field gradients on a coarser k-mesh as a check (12 atoms, 675 k-points): 71 s on 4 vCPUs (Intel Xeon).", "r²SCAN single point (12 atoms, 675 k-points): 71 s on 4 vCPUs (Intel Xeon).", "Together these used 11 vCPU-minutes."]}}